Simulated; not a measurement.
{"formula": "Hg2SnF8", "space_group": "C2/m", "property": "effective masses", "method": {"name": "r²SCAN without spin–orbit coupling or phonons, as the bare bands' conductivity masses, averaged over each edge's carriers at 300 K", "program": "The DFT code and BoltzTraP2 26.3.1", "known_error": "We have no test on bands as narrow as its holes', whose masses depend strongly on the functional, and whose real carriers often hop as small polarons, while in our tests the electrons' masses of 12 semiconductors were 8% off HSE06's."}, "notes": ["A carrier's mass is the harmonic mean over directions.", "The distance to the next band is the least at one k-point, among the states within 0.1 eV of the edge.", "Spin–orbit coupling on its heavy atoms can change the masses markedly.", "Values are capped at 50 mₑ. A heavier mass is only rough, and the interpolation's noise can make it far too light.", "Coordinates of k are in the reciprocal axes of the conventional cell.", "The remaining notes are on the crystal's structure and ground state.", "The gap of a halide in r²SCAN is typically 25 to 35% too narrow, by our tests.", "With spin–orbit coupling a gap in r²SCAN is usually too narrow, so it needn't be nearer the real one than the gap without."], "caution": "Some of these results are doubtful; see the notes after them.", "structure": {"cell": {"a": 9.487, "b": 7.536, "c": 4.668, "beta": 108.27}, "sites": [["Hg", "4i", 0.3437, 0, 0.6408], ["Sn", "2a", 0, 0, 0], ["F", "4i", 0.1257, 0, 0.7371], ["F", "4i", 0.4101, 0, 0.201], ["F", "8j", 0.1348, 0.1812, 0.2495]], "relaxed_in": "r²SCAN", "starting_structure": "a calculated one from the Alexandria database"}, "values": {"electron_mass_mₑ": 0.43, "electron_masses_by_direction_mₑ": {"at 8° from a": 0.38, "at 8° from the normal to the ab plane": 0.42, "along b": 0.5}, "electron_density_of_states_mass_mₑ": 0.43, "effective_density_of_conduction_states_at_300_K_per_cm3": 7e+18, "conduction_bottom_at": "Γ", "distance_to_the_next_conduction_band_eV": 2.93, "hole_mass_mₑ": 3.2, "hole_masses_by_direction_mₑ": {"along c": 1.1, "normal to the bc plane": "over 50", "along b": "over 50"}, "hole_density_of_states_mass_mₑ": 17, "effective_density_of_valence_states_at_300_K_per_cm3": 1.8e+21, "valence_top_at": "near k = (0.12, 0.04, 0.34)", "distance_to_the_next_valence_band_eV": 0.19}, "ground_state": {"method": "r²SCAN", "program": "dft", "energy_above_hull_meV_per_atom": 6, "magnetic_order": "none"}, "notes_on_the_results": {"notes": ["Holes, whose edge lies at a point near k = (0.12, 0.04, 0.34): 1.07 mₑ along c, 96 normal to the bc plane and 610 along b, with a harmonic mean of 3.18. Their density-of-states mass, with all bands and valleys, is 17.1 mₑ. At the edge's own wavevector, the next band lies 0.50 eV lower. Among the states within 0.1 eV of the edge, that vertical distance falls to about 0.19 eV.", "A check of the slopes at some points suggests that the interpolation makes the holes about 8% too heavy."]}, "run_times": {"this_property": ["r²SCAN single point with band energies, 2 runs (11 atoms, 60 k-points): 5 s (bands at 1 k-point) and 10 s (bands at 97 k-points) on 4 vCPUs (AMD EPYC).", "r²SCAN single point with band energies, 4 runs (11 atoms, 60 k-points): from 7 s (bands at 266 k-points) to 10 s (bands at 301 k-points) on 16 vCPUs, summing to 33 s.", "BoltzTraP2, band interpolation and Boltzmann transport (11 atoms, 3 bands, 624 irreducible k-points): 5 s on 4 vCPUs (AMD EPYC).", "Together these used 10 vCPU-minutes."]}}